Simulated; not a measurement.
{"formula": "MnPd7", "space_group": "Cmmm", "property": "surface energy and work function", "of": {"face": "(1 1 0)", "termination": "half a plane of Pd, with Pd at 0.63 Å, Pd at 1.25 Å, Pd at 1.85 Å and Mn at 2.47 Å beneath it as cut"}, "method": {"name": "r²SCAN on a slab", "program": "dft", "known_error": "In our r²SCAN tests on four faces of Fe and Ni, work functions were 0.25 to 1.0 eV too low, and Fe's mean surface energy matched measurement; other magnets' are untested."}, "notes": ["The slab was started in the crystal's magnetic order, and no other was tried at the face.", "The surface stress is rough: in our test on one face of a metal, it went from 0.8 to 1.9 N/m with the mesh and the thickness.", "The moments are sizes, for each element's outermost atoms, however deep those lie. Each is within a sphere whose radius is about 0.4 of its atom's shortest bond, so a change in that bond at the face changes the value by that alone.", "The cut leaves half of one plane on each side, and a face that ends in a whole plane can have very different values.", "The cut breaks 53.8 Pd–Pd (2.76 to 2.81 Å) and 4.1 Mn–Pd (2.76 Å) bonds per nm², for the two new faces together.", "The slab is bare and stoichiometric. A learned potential (PET-OMat) chose its cut and starting positions, from which r²SCAN relaxed it. A reconstruction may have been missed, and no other thickness was tried.", "The remaining notes are on the crystal's structure and ground state.", "r²SCAN can give a metal moments that are too large, or that the real one lacks, and can choose the wrong order."], "values": {"surface_energy_J_per_m2": 1.83, "work_function_eV": 4.78, "tensile_surface_stress_averaged_over_directions_N_per_m": 1.5, "outer_atoms_move_out_from_slab_middle_A": {"Pd": -0.2}, "moment_within_spheres_of_topmost_atoms_μB": {"Pd": 0.23, "Mn": 4.16}, "their_moment_within_spheres_in_the_crystal_μB": {"Pd": 0.37, "Mn": 4.2}}, "structure": {"cell": {"a": 5.518, "b": 11.062, "c": 3.913}, "sites": [["Mn", "2a", 0, 0, 0], ["Pd", "2b", 0.5, 0, 0], ["Pd", "4i", 0, 0.2464, 0], ["Pd", "8q", 0.2491, 0.1241, 0.5]], "relaxed_in": "r²SCAN", "starting_structure": "a guess, made by putting other elements into another crystal's structure, and relaxing or resizing it with learned potentials", "slab": {"atoms": 48, "thickness_A": 14.8, "surface_cell": {"a": 3.91, "b": 12.36, "gamma": 90.0}}}, "ground_state": {"method": "r²SCAN", "program": "dft", "energy_above_hull_meV_per_atom": 3, "magnetic_order": "ferromagnetic"}, "notes_on_the_results": {"notes": ["Another cut of this face gives 1.83 J/m², as the mean of its two sides."]}, "run_times": {"this_property": ["The learned potential PET-OMat, first guess at the structure, which DFT may not use (8 atoms): 7 s on 4 vCPUs (Intel Xeon).", "The learned potential PET-OMat, screening and relaxations of candidate slabs, 3 runs (at most 96 atoms): from 42 s (1 face) to 2.6 min (13 faces) on 16 vCPUs, summing to 4.1 min.", "r²SCAN relaxation in a fixed cell, 5 runs (spin-polarised, cell with vacuum, 4 steps): from 60 s (16 atoms, 70 k-points) to 4.1 min (48 atoms, 30 k-points) on 16 vCPUs (Intel Xeon), summing to 13 min.", "r²SCAN single point, 9 runs (spin-polarised): from 20 s (8 atoms, 1,764 k-points) to 5.4 min (40 atoms, 60 k-points, cell with vacuum) on 16 vCPUs, summing to 17 min.", "Together these used 9.0 vCPU-hours.", "These runs were for 5 cuts of its faces together."]}}